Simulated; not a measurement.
{"guest": "Mo", "face": "TiSi(210)", "about": "Mo in place of Ti, from the face inwards. That bears on whether it gathers at the face of a growing film of TiSi, or is buried in it. The face was cut from the crystal with a = 6.52, b = 3.63, c = 4.99 Å, with Si and Ti outermost.", "method": "Plane-wave PAW DFT in VASP 6.6.1, with its usual datasets at 450 eV. rev-vdW-DF2 made the structures, from the proposals of the learned potential PET-MAD. RPBE, BEEF-vdW and r²SCAN+rVV10 are single points on those, with all lengths scaled to each one's own lattice. The face is an ideal one, in a small cell with no other defect, and energies are electronic unless they say otherwise. The slab is Ti40Si40, 10.6 Å thick with its lowest 24 atoms held, in a cell of 0.97 nm² by 24 Å. Its k-mesh is 2×2 shifted for structures and 3×4 shifted for energies, which are extrapolated from a Gaussian smearing of 0.2 eV, and have a dipole correction. The slab's runs have no spin, and each state was tested for a magnet from one start in rev-vdW-DF2. Against rev-vdW-DF2's, lengths are +1.0% in RPBE, +0.1% in BEEF-vdW, -0.2% in r²SCAN+rVV10. The guest is counted from solid Mo, and the atom that it replaces from solid Ti, which needn't be in equilibrium with this compound.", "search": "One Ti atom was replaced in each of 4 of its planes. At each site, PET-MAD relaxed 32 starts up to 1.5 Å off the site, and DFT the lowest one or two that stayed within 2.4 Å of it and left the other atoms on theirs. Any structure in which whole planes of the film had slid was set aside, even if lower, since these values are for the unfaulted film. The guest may be lower between the atoms, on top of the face, or where a neighbour has filled the site, none of which is sought here, and nor is any barrier.", "known_errors": ["Our check against measurements, mostly quoted ones, had only lone atoms in pure metals, with no halogen and only two on a lattice site. It added the interstitials' zero-point energies. For the deepest H's energy against the enthalpy of solution in the bulk, in 14 cases (H), rev-vdW-DF2 was off by a mean 0.11 eV (24% of their mean size), and by 21% in the changes between them, which met our mark. The first figure is 42% in RPBE, 52% in BEEF-vdW and 23% in r²SCAN+rVV10. For the face's state against the deepest, beside the enthalpy of segregation, in 15 cases (C, S, Si and H), rev-vdW-DF2 was off by a mean 0.29 eV (23% of their mean size), and by 56% in the changes between them, which missed our mark. The first figure is 25% in RPBE, 25% in BEEF-vdW and 30% in r²SCAN+rVV10. Those on a lattice site were off by 0.70 eV (50%) and 0.75 eV (79%), against measurements that we had marked beforehand as weak.", "In random samples, the differences between a case's states and tops moved by a mean 0.01 eV (1% of their mean size) and at most 0.10 eV, in 174 cases, with two more k-points each way in rev-vdW-DF2. Lone atoms' formation energies then moved by a mean 0.01 eV (1% of their mean size) and at most 0.14 eV, in 171 cases. The Bader charges' grid wasn't tested.", "Our DFT code, a second code with its own datasets, differed on the energies between states and tops by a mean 0.02 eV (1% of their mean size) and at most 0.14 eV, in 122 cases, and in r²SCAN+rVV10 by a mean 0.02 eV (1% of their mean size) and at most 0.15 eV, in 122 cases. It didn't repeat the formation energies.", "On lattice sites, a larger slab moved those differences in rev-vdW-DF2 by a mean 0.11 eV (13% of their mean size) and at most 0.53 eV, in 18 cases, and the formation energies by a mean 0.09 eV (5% of their mean size) and at most 0.59 eV, in 20 cases.", "Between the atoms, a larger slab moved those differences in rev-vdW-DF2 by a mean 0.08 eV (4% of their mean size) and at most 0.37 eV, in 9 cases, and the formation energies by a mean 0.05 eV (4% of their mean size) and at most 0.20 eV, in 9 cases.", "With three times the starts, on the same potential, 1 of 119 states and 1 of 15 tops were new or over 0.05 eV lower."], "sites": [{"site_under_the_outermost_atoms_Å": 0.4, "the_guest_lies": "in the site", "formation_energy_eV": {"rev-vdW-DF2": 0.74, "RPBE": 0.66, "BEEF-vdW": 0.68, "r²SCAN+rVV10": 0.77, "range": "0.11 eV, 15% of their mean size", "signs": "agree"}, "energy_over_that_at_5.1_Å_eV": {"rev-vdW-DF2": -0.2, "RPBE": -0.21, "BEEF-vdW": -0.17, "r²SCAN+rVV10": -0.19, "range": "0.04 eV, 21% of their mean size", "signs": "agree"}, "in_rev-vdW-DF2": {"move_off_the_site_Å": 0.19, "height_over_the_clean_face's_outermost_atoms_Å": -0.61, "nearest_neighbours_Å": {"Si": [2.41, 2.49, 2.53, 2.62, 2.63], "Ti": [2.76, 3.12]}, "bader_charge_e": 0.05, "largest_move_of_a_film_atom_Å": 0.09, "it_and_its_neighbours_Å": "Mo 0.00 0.00 -0.61; Si 0.92 -0.97 -2.61; Si -1.60 1.91 -0.60; Si 2.26 0.98 -0.03; Si 0.68 -2.54 -0.67; Si -1.55 -2.04 -0.02; Ti -0.72 0.97 -3.09; Ti -3.11 -0.18 -0.85"}}, {"site_under_the_outermost_atoms_Å": 0.8, "the_guest_lies": "in the site", "formation_energy_eV": {"rev-vdW-DF2": 0.75, "RPBE": 0.68, "BEEF-vdW": 0.66, "r²SCAN+rVV10": 0.78, "range": "0.12 eV, 17% of their mean size", "signs": "agree"}, "energy_over_that_at_5.1_Å_eV": {"rev-vdW-DF2": -0.2, "RPBE": -0.19, "BEEF-vdW": -0.19, "r²SCAN+rVV10": -0.19, "range": "0.01 eV, 5% of their mean size", "signs": "agree"}, "in_rev-vdW-DF2": {"move_off_the_site_Å": 0.11, "height_over_the_clean_face's_outermost_atoms_Å": -0.94, "nearest_neighbours_Å": {"Si": [2.44, 2.56, 2.57, 2.59, 2.67, 2.78], "Ti": [3.1]}, "bader_charge_e": 0.17, "largest_move_of_a_film_atom_Å": 0.08, "it_and_its_neighbours_Å": "Mo 0.00 0.00 -0.94; Si 0.15 -0.01 -3.38; Si -2.26 -1.16 -0.68; Si -0.59 2.33 -0.04; Si 2.58 0.01 -0.69; Si -2.05 0.45 -2.58; Si 1.64 -2.05 -0.01; Ti 1.73 -1.89 -2.67"}}, {"site_under_the_outermost_atoms_Å": 3.1, "the_guest_lies": "in the site", "formation_energy_eV": {"rev-vdW-DF2": 0.84, "RPBE": 0.78, "BEEF-vdW": 0.75, "r²SCAN+rVV10": 0.87, "range": "0.12 eV, 15% of their mean size", "signs": "agree"}, "energy_over_that_at_5.1_Å_eV": {"rev-vdW-DF2": -0.11, "RPBE": -0.09, "BEEF-vdW": -0.1, "r²SCAN+rVV10": -0.1, "range": "0.02 eV, of values near zero", "signs": "agree"}, "in_rev-vdW-DF2": {"move_off_the_site_Å": 0.03, "height_over_the_clean_face's_outermost_atoms_Å": -3.14, "nearest_neighbours_Å": {"Si": [2.56, 2.57, 2.59, 2.6, 2.66, 2.78, 2.81], "Ti": [2.9]}, "bader_charge_e": 0.14, "largest_move_of_a_film_atom_Å": 0.1, "it_and_its_neighbours_Å": "Mo 0.00 0.00 -3.14; Si -2.21 -1.28 -3.36; Si -0.61 2.44 -2.60; Si 2.58 0.05 -3.36; Si 0.18 -0.04 -5.73; Si 1.66 -2.00 -2.58; Si -2.03 0.48 -4.97; Si 0.24 -1.26 -0.64; Ti -0.35 1.16 -0.50"}}, {"site_under_the_outermost_atoms_Å": 5.1, "the_guest_lies": "in the site", "formation_energy_eV": {"rev-vdW-DF2": 0.94, "RPBE": 0.86, "BEEF-vdW": 0.85, "r²SCAN+rVV10": 0.97, "range": "0.12 eV, 13% of their mean size", "signs": "agree"}, "in_rev-vdW-DF2": {"move_off_the_site_Å": 0.01, "height_over_the_clean_face's_outermost_atoms_Å": -5.14, "nearest_neighbours_Å": {"Si": [2.54, 2.56, 2.57, 2.57, 2.57, 2.72, 2.77]}, "bader_charge_e": 0.17, "largest_move_of_a_film_atom_Å": 0.05, "it_and_its_neighbours_Å": "Mo 0.00 0.00 -5.14; Si -1.61 1.87 -5.74; Si 0.84 -0.84 -7.42; Si 2.32 1.09 -4.97; Si -0.13 -0.08 -2.58; Si -1.55 -2.05 -4.96; Si 0.66 -2.57 -5.74; Si 0.78 1.97 -3.36"}}], "run_times": ["rev-vdW-DF2 single points on a crystal at several volumes in VASP, 3 runs (1 to 8 atoms): 353 to 549 s each on 16 vCPUs (AMD EPYC, Intel Xeon).", "RPBE single points on a crystal at several volumes in VASP, 3 runs (1 to 8 atoms): 25 to 211 s each on 16 vCPUs (AMD EPYC, Intel Xeon).", "BEEF-vdW single points on a crystal at several volumes in VASP, 3 runs (1 to 8 atoms): 420 to 566 s each on 16 vCPUs (AMD EPYC, Intel Xeon).", "r²SCAN+rVV10 single points on a crystal at several volumes in VASP, 3 runs (1 to 8 atoms): 94 to 863 s each on 16 vCPUs (AMD EPYC).", "a search with the learned potential PET-MAD, 5 runs (80 atoms): 32 to 83 s each on 16 vCPUs (AMD EPYC, Intel Xeon).", "rev-vdW-DF2 relaxation of a slab in VASP, with the learned potential PET-MAD choosing the steps, 6 runs (80 atoms): 752 to 1,654 s each on 16 vCPUs (AMD EPYC, Intel Xeon).", "rev-vdW-DF2 single point on a slab in VASP, with Bader's charges by critic2, 5 runs (80 atoms): 1,216 to 4,116 s each on 16 vCPUs (AMD EPYC, Intel Xeon).", "RPBE, BEEF-vdW and r²SCAN+rVV10 single points on a slab in VASP, 5 runs (80 atoms): 5,557 to 6,672 s each on 16 vCPUs (AMD EPYC, Intel Xeon).", "rev-vdW-DF2 test for spin in VASP, 5 runs (80 atoms): 1,394 to 3,393 s each on 16 vCPUs (AMD EPYC, Intel Xeon)."]}